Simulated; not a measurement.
{"property": "adsorption energy", "adsorbate": "SiH3Cl", "adsorbate_name": "chlorosilane", "adsorbate_formula": "H3ClSi", "surface": "bare α-Al₂O₃(0001)", "series": ["Adsorption of the chlorosilanes on bare α-Al₂O₃(0001), changing the number of Cl", "Adsorption of SiH3Cl on bare oxides, changing the oxide", "Adsorption of SiH3Cl on α-Al₂O₃(0001), changing how the surface is ended"], "definition": "The energy of the slab with one adsorbate, less those of the relaxed clean slab and the free adsorbate, so that a negative one means binding. It has no zero-point, thermal or spin–orbit term.", "method": "Plane-wave PAW DFT, with a dipole correction and Gaussian smearing of 0.01 eV, extrapolated to none. r²SCAN+rVV10 relaxed the slabs at a cutoff of 570 eV with the Γ point. rev-vdW-DF2, RPBE-D3, HSE06-D3 and ωB97M-V are self-consistent single points on those structures, at 510 eV (570 for ωB97M-V). D3 is the dftd3 library's, with zero damping for RPBE and Becke–Johnson damping for HSE06. The free adsorbate is in a box, at Γ. The DFT code's cutoffs are the middle of a smooth edge, and its single points have its search for lower electronic states. The slab's runs have no spin, and that with the adsorbate was tested for a magnetic state.", "slab": "The slab was cut from the bulk crystal, with 4 Al–O₃–Al layers, of which the lowest is held. Its back is bare and relaxed. Its cell has 56 Al and 84 O, and one adsorbate on one side, which is 0.73 per nm².", "search": "The learned potential PET-MAD with D3 proposed poses from 80 starts and 48 further moves, and a second search proposed other sites for a product. DFT took a few steps in 13 trials, and went on to relax 3. The search was for the whole molecule, and didn't look for its reactions, whose products may lie much lower. Starts were put in contact, so a barrier may lie between the gas and a structure here.", "known_errors": "Against 25 measured energies of small molecules on bare MgO, TiO₂ and ZnO, r²SCAN+rVV10 passed our check. It missed them by 0.12 eV on average (20% of their mean), always binding too strongly, and changes between like cases by 0.08 eV (23%). The other methods' errors in the energies were 9% in rev-vdW-DF2, 17% in RPBE-D3, 24% in HSE06-D3 and 19% in ωB97M-V. None of those adsorbates had Cl or Si, so this case counts as unchecked. In 76 adsorptions of molecules on silicon and, less often, its oxide and nitride, mostly weak ones, the mean differences from our values corrected to CCSD(T) were 8% (0.05 eV) for r²SCAN+rVV10, 10% for rev-vdW-DF2, 12% for ωB97M-V, 15% for RPBE-D3 and 17% for HSE06-D3. In 70 random cases, two searches that were at least as thorough as this one differed by over 0.05 eV in five (by up to 1.2 eV, or about 50%), and in a sixth only one of them found a minimum with the molecule whole. So a lower structure is missed in a few per cent or more. In 25 cases, 1.3 to 2 times the area moved the energy by 0.02 eV on average (1%), and 0.19 at most. In 27 cases on nine crystalline faces, a slab half as thick again moved it by 0.01 eV on average (1%) and 0.08 at most, but on rutile TiO₂(110) the thickness moved it by up to 0.3 eV (12%).", "doubts": ["Some of these results are doubtful; see the notes after them."], "adsorption_energy_eV": {"r²SCAN+rVV10": -1.66, "rev-vdW-DF2": -1.49, "RPBE-D3": -1.46, "HSE06-D3": -1.75, "ωB97M-V": -1.59}, "agreement": "The 5 functionals agree on the sign. They span 0.29 eV, or 17% of r²SCAN+rVV10's value.", "lower_product_from_another_start": {"about": "So in r²SCAN+rVV10 the whole adsorbate is at best metastable. The barrier to this wasn't calculated and may be high, and other products may lie lower.", "binding": "It is split into SiH3 (bonded to the surface's O) and Cl (bonded to the surface's Al). Within the adsorbate 1 Si–Cl bond opened. Within the slab 3 Al–O bonds formed.", "energy_from_the_same_zero_eV": {"r²SCAN+rVV10": -2.02, "rev-vdW-DF2": -1.82, "RPBE-D3": -1.83, "HSE06-D3": -2.17, "ωB97M-V": -2.03}}, "in_r²SCAN+rVV10": {"geometry": {"about": "A bond here is a distance within 0.4 Å of the sum of two covalent radii, or 0.3 Å with H.", "binding": "Its Si is bonded to 1 O of the surface; its Cl is bonded to 1 Al of the surface; 1 of its H is bonded to 1 Al of the surface. Within the slab 1 Al–O bond opened.", "bonds_to_the_surface": {"adsorbate Si (which had bonds to 1 Cl and 3 H) to surface O (which had bonds to 3 Al)": {"ang": [1.69], "bond_index_ICOBI": [0.7]}, "adsorbate Cl (which had bonds to 1 Si) to surface Al (which had bonds to 3 O)": {"ang": [2.2], "bond_index_ICOBI": [0.64]}, "adsorbate H (which had bonds to 1 Si) to surface Al (which had bonds to 3 O)": {"ang": [1.7], "bond_index_ICOBI": [0.36]}}, "height_of_its_lowest_Si_over_the_outermost_Al_and_O_ang": 2.02, "its_most_changed_bonds_free_and_adsorbed_ang": {"Si–Cl": [[2.053, 2.534]], "Si–H": [[1.477, 1.678], [1.477, 1.464], [1.477, 1.465]]}, "largest_move_in_the_slab_but_for_H_ang": {"O": 0.42}, "shortest_distance_to_its_periodic_images_ang": 8.76}, "parts_of_the_energy_eV": {"straining_the_slab": 1.85, "straining_the_adsorbate": 4.07, "joining_the_two_in_those_shapes": -7.58}, "rVV10's_term_within_the_whole_eV": -0.27, "bader_charges_e": {"net_on_the_adsorbate's_atoms": 0.0, "at_its_closest_bonds_before_and_after": {"adsorbate Si (which had bonds to 1 Cl and 3 H)": [2.85, 2.9], "surface O (which had bonds to 3 Al)": [-1.71, -1.73], "adsorbate Cl (which had bonds to 1 Si)": [-0.79, -0.79], "adsorbate H (which had bonds to 1 Si)": [-0.69, -0.78]}}, "dipole_of_the_free_adsorbate_debye": 1.23, "shift_of_the_vacuum_level_on_adsorption_eV": 0.09, "vibrations": {"about": "Harmonic and unscaled. The slab is fixed but for atoms bonded to the adsorbate (unless 6.5 or more times as heavy as their partner), so some modes are partly the slab's. The zero-point change is with all of it fixed. The adsorbed list has only modes with over 12% of their kinetic energy on the adsorbate, so it may lack the Si–O and Al–Cl stretching against the surface, in which mostly the slab's lighter atom moves. Modes against the surface are rough, and those under 100 cm⁻¹ aren't listed.", "free_per_cm": [2257, 2256, 2244, 952, 952, 946, 660, 660, 545], "adsorbed_per_cm": [2327, 2282, 1619, 1455, 1024, 878, 795, 768, 663, 589, 557, 470, 375, 302, 236, 168, 133], "change_of_zero_point_energy_on_adsorption_eV": 0.09}, "other_relaxed_structures": [{"binding": "Its Cl is bonded to 1 Al of the surface.", "closest_bonds": ["adsorbate Cl (which had bonds to 1 Si) to surface Al (which had bonds to 3 O), 2.38 Å"], "energy_from_the_same_zero_eV": -0.86}], "structure": {"about": "In Å, from the slab's nearest atom, with z along the outward normal.", "cell_ang": [[12.576, 0.0, 0.0], [-6.288, 10.891, 0.0], [0.0, 0.0, 24.0]], "adsorbate": ["Si 0.11 -0.16 1.68", "H -0.26 -1.45 2.27", "H 0.57 1.02 2.42", "H -1.47 0.37 1.78", "Cl 2.45 -0.97 2.21"], "nearest_atoms_of_the_slab": ["O 0.00 0.00 0.00", "Al -1.75 0.56 0.11", "Al 2.91 -1.09 0.06", "O -2.87 -0.57 -0.44", "O -1.88 2.15 -0.41", "O -0.93 -2.49 -0.43", "O 1.60 -2.09 -0.51", "O 2.62 0.54 -0.46", "O 0.72 2.52 -0.39", "Al 1.13 1.01 -1.27", "O 4.45 -1.66 -0.43", "Al 0.24 -1.69 -1.69", "Al -0.69 -4.17 -0.28", "O -4.49 1.45 -0.40"]}}, "orbital_levels_from_the_vacuum_eV": {"about": "A thin slab's edges differ from a thick crystal's, and may be those of either face. An empty level within 1.2 eV of the vacuum is left out.", "r²SCAN+rVV10": {"clean_slab_over_the_whole_zone": {"highest_filled": -6.63, "lowest_empty": -1.29}, "free_adsorbate": {"highest_filled": -8.0}, "with_the_adsorbate_on_the_mesh": {"highest_filled": -6.63, "lowest_empty": -1.39, "shares_of_those_on_the_adsorbate": [0.02, 0.17]}}, "HSE06": {"clean_slab_over_the_whole_zone": {"highest_filled": -7.37}, "free_adsorbate": {"highest_filled": -8.64}, "with_the_adsorbate_on_the_mesh": {"highest_filled": -7.4, "lowest_empty": -1.27, "shares_of_those_on_the_adsorbate": [0.02, 0.11]}}}, "notes_on_the_results": {"doubts": ["It counts as whole, but has 1 Si–Cl bond stretched by over 18%, and so has gone part of the way to a reaction."]}, "runs_below": "They are those on the slab with its adsorbate, and any that ran out of memory. The references' had like inputs, and are left out with their warnings. The first steps were stopped after six on purpose, which the DFT code can call a failure.", "run_times": ["search for poses with the learned potential PET-MAD-S 1.6.0 and D3 (145 atoms): 1,053 s on 16 vCPUs (Intel Xeon).", "r²SCAN+rVV10 first steps from several poses in the DFT code, 4 runs (145 atoms): 97 to 286 s each on 8 vCPUs (AMD EPYC).", "r²SCAN+rVV10 relaxation, 2 runs (145 atoms): 44 to 87 s each on 8 vCPUs (AMD EPYC).", "relaxations with a learned potential, and not DFT (145 atoms): 22 s on one shared H100.", "r²SCAN+rVV10 forces at displaced structures, for vibrations, in the DFT code (145 atoms): 1,109 s on 8 vCPUs (AMD EPYC).", "r²SCAN+rVV10 single point, 3 runs (145 atoms): 94 to 173 s each on 8 vCPUs (AMD EPYC).", "rev-vdW-DF2 and RPBE single points, 2 runs (145 atoms): 39 to 41 s each on 8 vCPUs (AMD EPYC).", "HSE06 single point, 2 runs (145 atoms): 12 to 14 s each on one H200.", "ωB97M-V single point, 2 runs (145 atoms): 15 to 23 s each on one H200."]}